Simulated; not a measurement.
{"formula": "Nb3Al", "space_group": "Pm-3n", "property": "relaxed structure and ground state", "method": {"name": "PBEsol", "program": "dft", "in_general": "The crystal is relaxed with density functional theory in a plane-wave PAW code, using PBEsol, a GGA functional, with spin. DFT starts from a learned potential's guess (PET-MAD or PET-OMat) where that lies near the starting structure, and from the starting structure too where the guess goes far. A few collinear magnetic orders are tried wherever a moment survives, and the relaxation keeps the starting symmetry unless such an order lowers it. All this is at 0 K, for perfectly ordered crystals, without zero-point energy, spin–orbit coupling, a Hubbard U or long-range dispersion forces."}, "structure": {"cell": {"a": 5.144}, "sites": [["Nb", "6c", 0.25, 0, 0.5], ["Al", "2a", 0, 0, 0]], "relaxed_in": "PBEsol", "starting_structure": "a calculated one from the Materials Project", "before_relaxation": {"space_group": "Pm-3n", "cell": {"a": 5.207}, "sites": [["Nb", "6c", 0.25, 0, 0.5], ["Al", "2a", 0, 0, 0]]}}, "values": {"volume_Å3_per_atom": 17.01, "density_g_per_cm3": 7.46, "formation_energy_eV_per_atom": -0.179, "band_gap_eV": 0.0, "magnetic_order": "none"}, "notes_on_the_results": {"notes": ["Relaxed Nb₃Al: space group Pm-3n, 8 atoms in the primitive cell, 17.01 Å³ per atom, 7.46 g/cm³", "Neighbours: Nb has 10 Nb (2 at 2.57 and 8 at 3.15 Å) and 4 Al at 2.88 Å. Al has 12 Nb at 2.88 Å [icosahedron].", "Formation energy: −0.179 eV per atom, from bcc Nb (space group Im-3m) and fcc Al (space group Fm-3m).", "Magnetism: no moments. No lower state came from starting with parallel or opposed spins.", "Band gap (PBEsol): none, so it is a metal. The density of states at the Fermi level, averaged over about 0.1 eV, is 1.63 per eV per atom."]}, "run_times": {"this_calculation": ["PBEsol single point, 11 runs: from 5 s (8 atoms, 256 k-points, spin-polarised, light settings) to 16 s (16 atoms, 128 k-points, spin-polarised, light settings) on 4 vCPUs, summing to 95 s.", "PBEsol relaxation (8 atoms, 7×7×7 k-mesh, 5 steps): 10 s on 4 vCPUs (Intel Xeon).", "PBEsol single point with band energies, 2 runs (8 atoms, 500 k-points, bands at 78 k-points): 9 to 11 s each on 4 vCPUs (AMD EPYC).", "Together these used 8.3 vCPU-minutes."]}}